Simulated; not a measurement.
{"film": "amorphous In–Ga–Zn oxide (In:Ga:Zn = 2:1:1)", "defect": "an oxygen vacancy", "method": "Plane-wave PAW DFT in VASP 6.6.1, with the potentials In_d, Ga_d_GW, Zn, O and H, at 450 eV, in a periodic amorphous cell of about 72 metal atoms, made self-consistent at the one k-point (¼, ¼, ¼). Each run begins with a rough one in PBEsol, which in a charged cell gives a BRMIX warning, as it starts from neutral atoms. Every run is a single point at a structure that r²SCAN relaxed in our DFT code, in a cell that a learned potential had quenched. A defect's structure is a minimum from a search about one site. It needn't be the lowest there, nor its charge the stable one. The cell has one defect for about 100 O, and a uniform background cancels any charge. Its O are matched to the perfect film's by the least movement, which also names any vacant site, and a distance from the defect is from the nearest of that site and its H. r²SCAN and LAK are meta-GGAs, and HSE06 is a screened hybrid. A shift is a core electron's binding energy, as XPS sees it, less its element's mean in the perfect cell. An initial-state shift has no hole, and is that of the depth of r²SCAN's 1s level, for the metals too. A shift with the hole comes from the cost in total energy of taking an electron from one atom's O 1s, In 3d, Ga 2p or Zn 2p shell and out of the cell, while the valence electrons relax, without spin, and the atoms and the other core electrons are held. That cost less the 1s level's depth is set against its mean over eight O, or two atoms of that metal, drawn at random from the perfect cell, and the difference is added to the initial-state shift. A defect's cell is aligned with the perfect one on the levels of the half of the atoms that lie furthest from the defect. The atoms described are any hydroxyl's O, the nearest metal to any H on metal and, where electrons are trapped, the nearby metal or pair of metals whose spheres gain most s electrons in r²SCAN. Beside an H, those must also match the metals that hold the electrons in our DFT code. If that leaves no O or no metal, the most changed one is added, which is that within 4 Å whose 1s level the defect moves most, up or down. In, Ga and Zn count as bonded to O within 2.65, 2.35 and 2.5 Å, and to H within 2.45, 2.2 and 2.25, and H to O within 1.3.", "film's_making": "The film is modelled by 8 cubic, periodic and stoichiometric cells of 171 atoms, with no surface and no hydrogen of their own. A learned potential cooled each from a melt, at 10 K/ps from 1,900 to 700 K, at no pressure. r²SCAN relaxed the cells to zero pressure, though a cube keeps a shear stress of about 1 GPa, and aged them: it put a vacancy (neutral, and +2) or a proton at each O, or a hydride beside each metal atom, relaxed, undid that and relaxed again, and kept any form that was over 0.04 eV lower with no O–O or metal–metal bond. A wider search can still find lower ones. A sputtered or ALD film isn't made so, and its structure may differ.", "known_errors": "An initial-state shift can have the wrong sign beside a defect: in our first 450 or so defects, r²SCAN's hole added 0.4 to 1.0 eV at a hydroxyl, and took 0.3 to 1.0 eV from a metal with trapped electrons, 0.2 ± 0.1 from a hydride's metal and 0.1 ± 0.2 from an O beside a vacancy. Beside a charged defect that was alone, with no free carriers, the shifts would be roughly 0.2 eV higher for each positive charge and lower for each negative one, which can be 100% of them, and that isn't added. The few drawn atoms leave the zero of the shifts with a hole unsure by about 0.04 eV, or 8% of a shift of 0.5 eV. In five defects' cells, a cutoff of 600 eV or four k-points moved r²SCAN's shifts by at most 0.01 eV, or 2% of their mean size. Between gases, such shifts were within about 5% of those of PySCF with all electrons, though each metal had only two or three gases. No larger cell was tried, and no second code has repeated a film.", "lab_check": "Against hydroxyls' measured O 1s shifts in eight crystalline hydroxides and oxyhydroxides, r²SCAN's were 14% (0.16 eV) off on average, mostly too small, which passes our bar of 25%. LAK's and HSE06's were 12% off. In amorphous InGaZnO₄, ZnGa₂O₄ and ZnAl₂O₄, seven separations of O 1s from a metal's line, less the same in that metal's own oxide, were 92% (0.23 eV) off in r²SCAN, which misses that bar, though the sources themselves scatter by 0.1 to 0.3 eV. The shifts of metal–metal bonds in GaSe and InSe had the right sign and were 33% too small, but are too few for a test. No shift at a vacancy or a hydride was checked.", "series": "XPS shifts: oxygen vacancies in amorphous In–Ga–Zn oxide (In:Ga:Zn = 2:1:1)", "cell": {"name": "cell 7, site 111", "atoms_with_no_defect": "In36 Ga18 Zn18 O99", "side_Å": 13.11, "film's_density_g/cm³": 6.1}, "charge": "+2", "metals_about_the_vacant_site_in_the_perfect_film": "In2Ga2", "atoms_within_4_Å_of_the_defect_or_described_below,_by_their_numbers_in_this_cell,_xyz_in_Å": "the vacant site: 0.00 0.00 0.00; O 155: 0.23 0.25 1.74; O 83: -1.70 1.04 -0.98; In 13: -0.07 0.57 -2.16; In 23: -2.35 -0.77 -0.08; Ga 36: 2.28 -0.97 -0.29; Ga 53: -1.00 1.57 1.77; O 140: 1.21 -2.29 0.40; O 169: -1.18 -1.48 -1.83; O 85: 1.66 -0.64 -2.02; In 24: 0.09 -1.96 2.24; O 88: 2.91 0.53 0.58; O 100: 1.15 2.22 -1.69; O 111: -1.59 -2.45 0.89; O 164: -2.61 0.67 1.52; Zn 61: -0.42 -3.00 -0.72; Zn 70: 2.12 0.41 2.41; O 107: -1.12 3.20 0.84; Zn 69: 0.31 3.52 -0.47", "about_this_form": ["A wider search in r²SCAN has since found a lower form at this site and charge.", "The film doesn't go back once this defect is undone, so its changes include a lasting rearrangement."], "atoms": [{"line": "O 1s of atom 83", "is": "the most changed O within 4 Å", "neighbours_(and_how_many_O_each_metal_has)": "In at 2.05 Å (4 O), In at 2.07 Å (5 O), In at 2.12 Å (5 O)", "from_the_defect_Å": 2.22, "in_the_perfect_film": "In at 2.01 Å (4 O), In at 2.11 Å (6 O), In at 2.13 Å (6 O)", "moved_from_there_Å": 0.77, "initial-state_shift_in_r²SCAN_eV": 0.17, "of_which_the_change_from_the_perfect_film_eV": 0.58, "shift_with_the_hole_eV": {"r²SCAN": 0.06, "LAK": 0.09, "HSE06": 0.11}}, {"line": "In 3d of atom 23", "is": "the most changed metal within 4 Å", "neighbours": "O at 2.08, 2.09, 2.12, 2.17 and 2.22 Å; nearest metal Zn at 3.02 Å", "from_the_defect_Å": 2.47, "in_the_perfect_film": "O at 2.11, 2.11, 2.13, 2.17, 2.18 and 2.43 Å; nearest metal Zn at 2.91 Å", "moved_from_there_Å": 0.23, "initial-state_shift_in_r²SCAN_eV": 0.18, "of_which_the_change_from_the_perfect_film_eV": 0.49, "shift_with_the_hole_eV": {"r²SCAN": 0.12, "LAK": 0.14, "HSE06": 0.13}}], "other_atoms_within_4_Å": {"columns": "the atom (and its neighbours), its distance from the defect in Å, its initial-state shift in r²SCAN, and the change in that from the perfect film, in eV", "rows": ["O 155 (InGaZn, was Ga2Zn) 1.77 -0.19 0.15", "In 13 (5 O, was 6 O) 2.23 0.13 0.33", "Ga 36 (4 O, was 5 O) 2.50 0.07 0.16", "Ga 53 (4 O) 2.57 0.38 0.48", "O 140 (InGaZn2) 2.62 0.07 0.09", "O 169 (In2GaZn) 2.63 0.05 0.42", "O 85 (In2Ga, was In3Ga) 2.69 0.15 0.10", "In 24 (6 O, was 5 O) 2.98 -0.37 -0.43", "O 88 (InGaZn) 3.01 -0.04 0.28", "O 100 (In3Zn) 3.02 0.02 0.07", "O 111 (In3Zn) 3.06 0.15 0.10", "O 164 (In2Ga) 3.09 0.27 0.18", "Zn 61 (5 O) 3.12 0.03 0.00", "Zn 70 (5 O) 3.24 -0.30 0.00", "O 107 (Ga2Zn) 3.49 0.90 0.14", "Zn 69 (4 O) 3.56 -0.18 0.06"]}, "initial-state_shifts_in_r²SCAN_of_the_cell's_98_O": {"mean_change_from_the_perfect_film_of_the_10_within_4_Å_eV": 0.21, "greatest_eV": {"here": 0.93, "at_the_same_sites_in_the_perfect_film": 0.89}, "number_over_+0.8_eV": {"here": 4, "at_the_same_sites_in_the_perfect_film": 2}}, "rough_addition_to_the_shifts_beside_the_defect_if_it_were_alone,_with_no_background_or_free_carriers,_as_a_point_charge_in_the_film's_calculated_static_permittivity_eV": 0.37, "mean_seconds_for_one_hole_on_16_vCPUs,_with_the_last_two_starting_from_r²SCAN's_orbitals": {"the start in PBEsol": 203, "r²SCAN": 316, "LAK": 390, "HSE06": 2322}, "run_times": ["r²SCAN ground state, with core levels and field gradients, in VASP, 2 runs (170 to 171 atoms): 644 to 917 s each on 16 vCPUs (AMD EPYC, Intel Xeon).", "single points with a core hole in r²SCAN, then LAK, then HSE06, in VASP, 2 runs (170 atoms): 2,886 to 3,579 s each on 16 vCPUs (AMD EPYC, Intel Xeon).", "LAK ground state, with core levels and field gradients, in VASP (170 atoms): 827 s on 16 vCPUs (AMD EPYC).", "HSE06 ground state, with core levels and field gradients, in VASP (170 atoms): 3,246 s on 16 vCPUs (Intel Xeon)."]}